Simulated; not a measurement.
{"formula": "HfTi3O8", "space_group": "P-1", "property": "point defect", "of": {"defect": "Sm on Hf's site"}, "method": {"name": "HSE06 supercell at one k-point, with the atoms held where r²SCAN left them after a search in PBEsol, and corrected for its size, with the 4f electrons of Sm held in the core, as many as Sm³⁺ has", "program": "VASP 6.6.1, with our DFT code for the band gap and the permittivities, and pydefect 0.10.1 for the correction", "known_error": "This sort of defect wasn't checked systematically, but donors' levels deeper than 0.1 eV were 0.3 eV from measured ones on average, and anion vacancies' 0.5 eV; any level at which the 4f shell of Sm gains or loses an electron is missing, and so is any charge that needs one."}, "notes": ["Charges from +3 to −1 were calculated, in a supercell of 96 atoms whose images lie 10.3 Å apart. There, at one mean-value k-point, away from Γ, VASP relaxed 13 defect structures with PBEsol, and then, with r²SCAN, the best at each charge that the defect held. A relaxation stops, often at its first step in the second functional, once it is predicted to gain under 4 meV more in the first or 8 meV in the second, and that gain is counted. One that runs out of steps may have up to 50 meV left. The size correction (after Kumagai and Oba) uses a static permittivity of 20 to 37 by axis.", "VASP then ran HSE06 on six of the defect's structures and on the perfect cell, with the atoms held. Those are the states that were stable in r²SCAN or might become so, and the hybrid hasn't tested any other charge. The valence-band top is the perfect cell's highest level, moved by r²SCAN's step from its k-point to the true top, and the gap of 4.1 eV is HSE06's by our DFT code. These values leave out spin–orbit coupling, which hardly changes the ground state's gap.", "The 4f electrons of Sm are held in the core, so any band edge, level or trapping that they would bring is left out.", "This Sm has no valence electron left to give once the defect's charge is −1, so at +3 the further holes are on the host's atoms, some of which may have formed a new bond. Only the nearest neighbours are listed, so longer bonds may be left out.", "In such a compound of Ti, HSE06's gap may be too wide as well as too narrow, and the levels' depths err with it.", "The remaining notes are on the crystal's structure and ground state.", "The gap in r²SCAN is typically 20 to 30% too narrow, by our tests."], "caution": "Some of these results are doubtful; see the notes after them.", "structure": {"cell": {"a": 4.891, "b": 5.16, "c": 9.853, "alpha": 91.16, "beta": 90.99, "gamma": 99.23}, "sites": [["Hf", "2i", 0.2148, 0.2923, 0.228], ["Ti", "2i", 0.2172, 0.2761, 0.7245], ["Ti", "2i", 0.2349, 0.7904, 0.5234], ["Ti", "2i", 0.2372, 0.7901, 0.0265], ["O", "2i", 0.0377, 0.0412, 0.3764], ["O", "2i", 0.0461, 0.0427, 0.8702], ["O", "2i", 0.0598, 0.5562, 0.3781], ["O", "2i", 0.0687, 0.5327, 0.881], ["O", "2i", 0.4231, 0.6312, 0.6524], ["O", "2i", 0.4411, 0.1368, 0.5934], ["O", "2i", 0.4409, 0.6567, 0.1605], ["O", "2i", 0.4441, 0.1448, 0.0863]], "relaxed_in": "r²SCAN", "starting_structure": "an ordered model of a disordered alloy, made by putting other elements into a structure from the Materials Project or the Crystallography Open Database and relaxing it with the learned potential PET-OMat"}, "values": {"host_band_gap_eV": 4.06, "stable_charges": null, "transition_levels": [{"charges": "+3/-1", "above_valence_band_eV": null, "below_conduction_band_eV": null}]}, "ground_state": {"method": "r²SCAN", "program": "our DFT code", "energy_above_hull_meV_per_atom": 50, "magnetic_order": "none"}, "notes_on_the_results": {"notes": ["The study in r²SCAN has these doubts. The closed shell at a charge of +1 came out unstable beside a stable open one, from whose structure it wasn't started. So a lower form or spin of it may have been missed, and its energy and levels aren't settled. The hybrid ran only on its structures, so a level beside a charge of +1 isn't settled here either.", "As the Fermi level rises through the gap, the defect's charge seems to go from +3 to −1. (+3/−1) isn't settled, and came out 0.98 eV above the valence-band top and 3.08 eV below the conduction-band bottom. It takes more than one electron at once (negative U), and there the charge +2 lies 0.76 eV higher, +1 lies 0.72 eV higher and 0 lies 0.04 eV higher.", "Counting from the valence-band top, the study from r²SCAN's energies, in the same gap, has (+3/0) at 0.77 eV; (0/−1) at 0.99 eV. Not all of that study's levels are settled.", "At a charge of −1, it has 7 O at 2.19 to 2.33 Å, where Hf had 7 O at 2.02 to 2.21 Å. At a charge of +3, it has 8 O at 2.23 to 2.69 Å, where Hf had 7 O at 2.02 to 2.21 Å, and lies 0.6 Å off the site, and 5 O atoms have moved 0.6 to 0.7 Å off their sites.", "At a charge of +3, HSE06 leaves a force of 1.3 eV/Å, net of any in the perfect cell, on an atom, so that state might gain up to some tenths of an eV by relaxing."]}, "run_times": {"this_property": ["Our DFT code, r²SCAN single point (24 atoms, 40 k-points): 13 s on 4 vCPUs (AMD EPYC).", "Our DFT code, HSE06 single point with band energies (24 atoms, 50 k-points, bands at 5 k-points): 3.5 min on 16 vCPUs (AMD EPYC).", "Our DFT code, r²SCAN single point with band energies (24 atoms, 96 k-points, bands at 4 k-points): 9 s on 16 vCPUs (AMD EPYC).", "Our DFT code, r²SCAN DFPT Γ-point phonons, permittivity and Born charges with their ground state (24 atoms, 64 k-points, 64-point k-mesh for the density and further k-points of its own for the field's response): 1.7 min on 16 vCPUs (AMD EPYC).", "pydefect, finite-size charge corrections, 25 runs: 2 to 4 s each on 4 vCPUs (Intel Xeon), summing to 61 s.", "Its runs, timed or not, include those on the perfect crystal, and the semilocal search for the defect's structures."]}}